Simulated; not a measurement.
{"formula": "LuTa3O9", "space_group": "P2_1/m", "property": "band gap", "method": {"name": "HSE06, without phonons or spin–orbit coupling, but for the values that name the coupling", "program": "dft"}, "notes": ["The change that spin–orbit coupling makes to the gap is from HSE06 made self-consistent with it.", "Coordinates of k are in the reciprocal axes of the conventional cell."], "caution": "The crystal's structure or ground state is in some doubt; see the notes after the results.", "values": {"band_gap_eV": 4.98, "gap_type": "indirect", "valence_top_at": "Γ", "conduction_bottom_at": "zone-boundary point k = (0, 0, 0.5)", "least_direct_gap_eV": 5.11, "least_direct_gap_at": "Γ", "band_gap_with_spin_orbit_eV": 4.93, "least_direct_gap_with_spin_orbit_eV": 5.06}, "structure": {"cell": {"a": 5.192, "b": 7.406, "c": 8.219, "beta": 92.52}, "sites": [["Lu", "2e", 0.0325, 0.25, 0.4344], ["Ta", "2a", 0, 0, 0], ["Ta", "4f", 0.4715, 0.0079, 0.6968], ["O", "2e", 0.1049, 0.25, 0.9771], ["O", "2e", 0.3269, 0.25, 0.651], ["O", "2e", 0.4158, 0.25, 0.313], ["O", "4f", 0.1443, 0.5673, 0.7829], ["O", "4f", 0.2557, 0.5461, 0.4669], ["O", "4f", 0.3292, 0.5588, 0.1187]], "relaxed_in": "r²SCAN", "starting_structure": "a calculated one from the Materials Project"}, "ground_state": {"method": "r²SCAN", "program": "dft", "energy_above_hull_meV_per_atom": 5, "band_gap_eV": 3.94, "band_gap_with_spin_orbit_eV": 3.88, "magnetic_order": "none"}, "notes_on_the_results": {"notes": ["The remaining notes are on the crystal's structure and ground state.", "Learned potentials relaxed some other structures of this formula and put them higher, and DFT didn't calculate them, so one may still be lower."], "on_the_method": {"known_error": "In our tests on 35 oxides of early transition metals to which it gave over 4 eV, HSE06's gap was always wider than the measured one, mostly an edge of absorption, by 1.0 eV on average."}}, "run_times": {"this_property": ["HSE06 single point with band energies, 2 runs (26 atoms): 28 s (18 k-points, bands at 1 k-point) and 38 s (16 k-points, bands at 6 k-points) on 16 vCPUs (AMD EPYC).", "HSE06+SOC single point with band energies (26 atoms, 18 k-points, bands at 1 k-point): 2.1 min on 32 vCPUs (AMD EPYC).", "Together these used 84 vCPU-minutes."]}}